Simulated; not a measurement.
{"formula": "RbIrF6", "space_group": "P-1", "property": "relaxed structure and formation energy", "method": {"name": "r²SCAN", "program": "our DFT code", "known_error": "On oxides and halides in our tests, it missed measured formation enthalpies by 0.07 eV per atom and volumes by 1% on average. Its competing phases and elements may have used any of our builds. Put on one zero, their energies agreed within 0.13 meV per atom in nine of ten, but about one magnetic run in fifty ended in another state."}, "notes": ["A learned potential took the relaxation's first steps, and DFT finished it. No distortion of lower symmetry was looked for, except any that an order of spins or orbitals brings, so the crystal may be unstable against one.", "The values with spin–orbit coupling rest on a further run, with no atom moved and the spins started along c. All the others leave it out. In our tests on six compounds, our DFT code and VASP differed by 0.01 eV per atom on average in the coupling's effect on the formation energy.", "The hull is built from a list of measured and predicted phases of these elements, in the same method. Most of those were relaxed by a learned potential and then loosely by DFT, which in a few left the potential's cell as it was.", "In our tests the cohesive energies of 22 transition metals missed by 0.4 eV per atom on average, and a compound carries its elements' errors in proportion.", "A label such as F1 counts that element's sites, in the structure's order.", "The formation energy is relative to bcc Rb, fcc Ir and F₂ molecules.", "Its gap is called direct or indirect in the zone of the magnetic cell, which is twice as large as the crystal's primitive cell and folds its bands.", "The magnetic orders were compared without spin–orbit coupling, which is strong on Ir, and can change which is lowest.", "r²SCAN can choose the wrong magnetic order, or give one to a crystal that really has none."], "caution": "Some of these results are doubtful; see the notes after them.", "structure": {"cell": {"a": 5.001, "b": 5.066, "c": 5.124, "alpha": 97.65, "beta": 96.93, "gamma": 97.51}, "sites": [["Rb", "1a", 0, 0, 0], ["Ir", "1h", 0.5, 0.5, 0.5], ["F", "2i", 0.1878, 0.5827, 0.3016], ["F", "2i", 0.2982, 0.1874, 0.5785], ["F", "2i", 0.4261, 0.7074, 0.8148]], "relaxed_in": "r²SCAN", "before_relaxation": {"source": "a guess, made by putting other elements into another crystal's structure, and relaxing or resizing it with learned potentials", "space_group": "R-3", "cell": {"a": 5.535, "c": 15.243}, "sites": [["Rb", "3a", 0, 0, 0], ["Ir", "3b", 0, 0, 0.5], ["F", "18f", 0.0144, 0.4781, 0.0945]]}}, "values": {"formation_energy_eV_per_atom": -2.15, "energy_above_hull_meV_per_atom": 0, "cohesive_energy_eV_per_atom": 3.79, "band_gap_eV": 0.47, "gap_is_direct": false, "least_direct_gap_eV": 0.5, "density_g_per_cm3": 5.15, "volume_Å3_per_atom": 15.78, "magnetic_order": "antiferromagnetic", "kind_of_order_is_decided_in_this_method": true, "net_moment_μB_per_formula_unit": 0.0, "formation_energy_with_spin_orbit_eV_per_atom": -2.179, "band_gap_with_spin_orbit_eV": 0.52, "dimensions_of_bonding": 3, "is_polar": false, "nearest_neighbours_Å": {"Ir–F": 1.88, "Rb–F": 2.93}, "neighbours": {"Rb": "12 F at 2.93 to 3.12 Å [RbF₁₂ cuboctahedron]", "Ir": "6 F (4 at 1.88 and 2 at 1.91 Å) [IrF₆ octahedron]", "F1": "1 Ir at 1.88 Å and 2 Rb at 2.96 and 3.11 Å", "F2": "1 Ir at 1.88 Å and 2 Rb at 2.96 and 3.12 Å", "F3": "1 Ir at 1.91 Å and 2 Rb at 2.93 and 3.03 Å"}, "shortest_distances_of_other_pairs_Å": {"Rb–Ir": 3.78}, "lowest_mixture_of_other_formulas": [{"formula": "Rb2IrF6", "space_group": "P-3m1", "share_of_atoms": 0.562, "formation_energy_eV_per_atom": -2.434, "structure_is_from": "the Materials Project"}, {"formula": "IrF6", "space_group": "Pnma", "share_of_atoms": 0.438, "formation_energy_eV_per_atom": -1.634, "structure_is_from": "the Materials Project"}], "energy_above_that_mixture_meV_per_atom": -65}, "notes_on_the_results": {"notes": ["The crystal's relaxation began in space group R-3 with 8 atoms in the primitive cell, and didn't keep that symmetry.", "Another structure of this formula, one from Alexandria in space group R-3m, lies 5 meV per atom above the crystal, which counts as a tie, and its volume is about 4% larger.", "The starting structure's symmetry leaves electrons in a partly filled degenerate level, so strains that split it were tried too, and led to this state.", "Without a U, the gap in r²SCAN of a compound with moments on an open d shell can be several times too narrow.", "By the formula's charges, its Ir has four 5d electrons, and in an octahedron spin–orbit coupling usually leaves such an ion with no moment (J = 0). So the real crystal may well have no moments on Ir, and no order of them. In our tests K₂OsBr₆ and Ba₂YIrO₆ kept their moments even with the coupling, though both are really non-magnetic (Warzanowski et al., doi:10.1103/PhysRevB.108.125120, 2023; and Hammerath et al., arXiv:1707.06027, 2017)."]}, "run_times": {"relaxation_and_ground_state": ["The learned potential PET-MAD, first guess at the structure, which DFT may not use (8 atoms): 8 s on 4 vCPUs (AMD EPYC).", "Our DFT code, r²SCAN single point, 9 runs (spin-polarised): from 12 s (8 atoms, 98 k-points, light settings) to 34 s (8 atoms, 200 k-points, light settings) on 4 vCPUs (Intel Xeon), summing to 3.3 min.", "Our DFT code, r²SCAN single point (8 atoms, 9×9×9 k-mesh, spin-polarised): 22 s on 16 vCPUs (Intel Xeon).", "Our DFT code, r²SCAN relaxation (8 atoms, 320 k-points, spin-polarised, 4 steps): 36 s on 16 vCPUs (Intel Xeon).", "Our DFT code, r²SCAN single point, 6 runs (8 atoms, light settings): from 8 s (162 k-points) to 22 s (120 k-points, spin-polarised) on 4 vCPUs (Intel Xeon), summing to 1.8 min.", "Our DFT code, r²SCAN single point, 13 runs (spin-polarised): from 4 s (16 atoms, 60 k-points, light settings) to 1.7 min (32 atoms, 128 k-points) on 16 vCPUs, summing to 5.8 min.", "Our DFT code, r²SCAN relaxation, 8 runs (spin-polarised): from 8 s (8 atoms, 168 k-points, 2 steps) to 5.9 min (32 atoms, 40 k-points, 23 steps) on 16 vCPUs, summing to 12 min.", "Our DFT code, r²SCAN single point with band energies, 3 runs (16 atoms, spin-polarised): from 18 s (48 k-points, bands at 13 k-points) to 54 s (160 k-points, bands at 281 k-points) on 16 vCPUs (Intel Xeon), summing to 2.0 min.", "Our DFT code, r²SCAN+SOC single point with band energies (16 atoms, 48 k-points, bands at 13 k-points): 52 s on 16 vCPUs (Intel Xeon).", "Together these used 6.1 vCPU-hours."]}}